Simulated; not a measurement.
{"material": "amorphous SiO₂/largely crystalline HfO₂ with an oxide layer of 50% Sn and 50% W, at 10.9×10¹⁴ cations/cm²", "family": "thinner and thicker dipole layers between amorphous silica and largely crystalline hafnia", "design": {"dopant": "W", "codopant": "Sn", "share": 50, "cations": 12}, "added_cations_1e14_per_cm2": {"Sn": 5.44, "W": 5.44}, "method": "Learned potentials made this structure. NEP89 quenched the two films, and PET-MAD relaxed them, and then, with every mass set to 25 u, melted the middle of the stack at 5000 K, held it at 3200 K for 4.5 ps, cooled it to 1400 K in 9 ps and then to 100 K, and relaxed it. r²SCAN at 500 eV (PAW, Γ point, dipole correction) then relaxed it for up to 12 steps, towards 0.12 eV/Å. Atoms tagged 0 stayed where the potentials put them, and those tagged 2 moved as one body. The undoped stacks' and crystalline oxides' values were calculated beforehand in the DFT code, with the same PAW files. A threshold shift is the vacuum step of a blank, which is the same stack with a layer of HfO₂, less this stack's. The blank's layer has as many cations as this one. What HSE06 adds to the blank is taken from a blank with eight. No cell was tested for whether bonds still join the silica to the hafnia.", "check_against_measurements": "At this dose the method failed its check. With La, Al and Y, mean shifts from the blank were 0.37 V off, where predicting no shift gives 0.29, though the three came out in the measured order. From the stack with no layer, which wasn't the check's zero, they were 0.20 V off. The measured values were interpolated or scaled from other doses, and the other elements and quantities are unchecked at this one. No measured shift was compared for Sn. No measured shift was compared for W.", "limits": "There is no silicon channel, gate metal or fixed charge, and the layer was put at the interface by hand. The potentials have no explicit long-range electrostatics. PET-MAD's energies favour large dipoles more than r²SCAN's do, so it probably exaggerates differences between layers. The slab's free faces can set its gap. The melt's height is fixed by an assumed volume for each oxide, which the added thickness mostly repeats.", "note": "This is one small glass. Its step scatters from glass to glass by 0.6 to 1.2 V, depending on the layer, so only the mean of many is a prediction. A state's shares are as the DFT code divides it among the atoms, and another division would give other shares.", "zero_of_the_shifts": "The blank only adds HfO₂ to HfO₂, which should shift nothing, yet its vacuum step lies 0.41 ± 0.05 V from that of the stack with no layer, for an unknown cause. So the zero of these shifts is unsure by about that much, and those from the blank were mostly more negative than the measured ones.", "threshold_shift_of_all_cells_V": {"mean": -0.424, "standard_error": 0.084, "cells": 115, "mean_from_the_stack_with_no_layer": -0.031}, "r2SCAN": {"vacuum_step_hafnia_less_silica_eV": -1.402, "slab_gap_eV": 2.559, "highest_filled_state_shares": {"O": 0.97, "Si": 0.01, "Hf": 0.0, "W": 0.0, "Sn": 0.02}, "lowest_empty_state_shares": {"O": 0.4, "Si": 0.0, "Hf": 0.02, "W": 0.55, "Sn": 0.03}, "threshold_shift_V": -0.622, "largest_force_left_eV_per_angstrom": 0.056, "dopants": {"Sn": {"effective_coordination_number": 5.45, "oxygen_bond_angstrom": 2.051, "share_of_its_oxygens_on_Si": 0.15, "share_of_its_oxygens_on_Hf": 0.35}, "W": {"effective_coordination_number": 4.33, "oxygen_bond_angstrom": 1.812, "share_of_its_oxygens_on_Si": 0.05, "share_of_its_oxygens_on_Hf": 0.27}}, "Si_O_Si_bridges": 45, "oxygens_on_one_Si": 6, "O_O_bonds": 0}, "structure_from_the_learned_potentials": {"cell_angstrom": [10.5, 10.5, 32.0], "elements": "O Si Si Si O O O Si O O O O O O O Si O O Si Si O O Si O O Si O O Si O Si O Si O Si O O O Si O O O O O Si Si O O O Si O O O O Si O O Si O O O O O Si O Si O Si Si Si O O O O O Hf O Hf O O Hf Hf Hf Hf Hf O O O Hf O O O O Hf O Hf O O O O O O O O O O O O O Hf O Hf Hf O Hf Hf O O O O Hf Hf O O O Hf O O Hf O Hf Hf Hf O O O Hf O O O O Hf O O W O O W O O O O O W O Sn O W O O O O O O O Sn O O O O O O Sn O O O O O Sn O O O Sn W W Sn", "tags": "111010100110101011000100100011101000011111101111011010101000010100111010111121111111212121222221221212221222122122211111211122211122221122122121111111111111111111111111111111111111111111", "positions_angstrom": [[1.472, 10.444, 22.807], [7.194, 9.994, 10.31], [0.732, 5.438, 12.305], [6.634, 8.382, 7.548], [6.242, 2.264, 13.056], [3.826, 2.789, 8.863], [8.773, 10.412, 10.371], [9.465, 2.589, 8.316], [0.504, 2.255, 7.852], [4.432, 0.357, 12.502], [10.281, 6.153, 13.393], [0.215, 10.23, 7.809], [6.917, 9.067, 11.615], [9.564, 5.928, 6.128], [6.321, 0.815, 10.633], [0.152, 10.073, 6.174], [10.445, 1.405, 12.1], [3.715, 4.926, 10.613], [8.408, 1.641, 5.879], [4.251, 2.934, 7.323], [5.741, 6.997, 7.55], [4.291, 7.126, 12.202], [5.97, 5.375, 7.471], [7.142, 5.053, 6.407], [7.018, 4.229, 11.609], [5.689, 0.572, 6.141], [8.088, 7.968, 7.005], [10.138, 7.206, 8.439], [9.932, 1.0, 10.628], [0.316, 3.892, 12.44], [7.177, 5.176, 10.304], [8.391, 1.663, 7.514], [3.503, 3.314, 10.353], [6.766, 9.087, 8.99], [2.854, 0.858, 6.187], [1.548, 0.157, 5.515], [4.211, 0.313, 5.471], [0.893, 0.611, 9.979], [9.791, 6.616, 9.945], [6.971, 4.404, 14.424], [6.637, 6.629, 10.777], [7.804, 7.106, 13.125], [2.048, 2.833, 10.888], [4.683, 4.481, 7.024], [9.09, 6.986, 14.104], [3.802, 5.561, 12.125], [4.82, 4.673, 13.027], [9.362, 2.348, 9.896], [3.076, 2.492, 6.262], [7.191, 5.308, 15.775], [0.576, 6.1, 10.807], [6.43, 4.784, 8.907], [8.751, 5.372, 9.993], [9.149, 4.119, 7.919], [6.266, 3.904, 13.035], [2.651, 0.53, 7.797], [2.293, 5.554, 12.716], [9.586, 7.378, 6.905], [9.504, 0.503, 5.48], [8.792, 3.213, 5.48], [6.974, 1.133, 5.29], [4.623, 2.627, 11.228], [6.045, 9.573, 6.635], [5.448, 1.426, 11.875], [5.433, 1.809, 7.178], [8.686, 4.574, 6.425], [9.04, 7.749, 10.844], [7.602, 7.623, 11.614], [1.147, 2.521, 12.245], [1.196, 0.878, 8.431], [2.097, 9.491, 13.374], [10.424, 8.464, 6.008], [8.377, 2.676, 23.007], [10.171, 0.245, 21.076], [1.473, 2.63, 23.053], [8.647, 6.75, 21.281], [10.228, 1.246, 24.895], [3.256, 4.094, 22.559], [10.21, 2.704, 21.21], [8.507, 5.232, 22.789], [4.804, 1.361, 21.393], [10.231, 4.109, 22.612], [10.178, 9.361, 22.594], [6.766, 9.332, 22.628], [6.728, 5.026, 26.283], [8.489, 6.274, 15.451], [4.979, 8.978, 26.648], [3.193, 2.654, 21.122], [4.979, 7.61, 25.177], [8.454, 10.495, 22.894], [3.224, 3.775, 24.697], [6.728, 6.493, 24.889], [10.231, 3.775, 24.7], [10.227, 5.024, 26.286], [3.226, 1.246, 24.892], [8.524, 1.44, 21.345], [4.975, 3.728, 26.648], [1.48, 8.974, 26.649], [8.434, 7.895, 23.059], [10.227, 6.494, 24.893], [3.12, 0.169, 20.884], [1.48, 3.727, 26.66], [1.477, 0.917, 26.71], [8.478, 0.92, 26.709], [1.742, 4.094, 19.257], [8.474, 6.172, 26.707], [6.735, 3.773, 24.7], [4.979, 0.918, 26.702], [5.083, 2.622, 22.945], [4.978, 2.359, 25.176], [6.735, 9.022, 24.694], [1.371, 1.454, 21.369], [1.477, 7.609, 25.174], [1.477, 6.171, 26.707], [8.478, 7.611, 25.175], [1.445, 6.633, 21.353], [7.92, 1.051, 19.202], [10.255, 5.473, 21.03], [4.074, 1.921, 15.545], [1.566, 7.853, 23.069], [10.228, 10.271, 26.28], [3.132, 9.267, 22.602], [7.575, 9.19, 17.699], [5.032, 7.896, 22.838], [3.23, 6.495, 24.893], [6.73, 10.274, 26.279], [10.23, 9.023, 24.693], [3.082, 0.867, 17.791], [6.802, 4.158, 22.484], [4.822, 10.435, 22.817], [1.477, 2.362, 25.184], [8.48, 2.363, 25.181], [3.227, 10.27, 26.279], [8.483, 3.729, 26.658], [10.341, 7.992, 21.182], [5.108, 5.991, 18.951], [3.227, 5.023, 26.284], [6.732, 1.245, 24.889], [8.132, 10.334, 15.037], [4.98, 6.171, 26.71], [8.481, 8.977, 26.65], [7.447, 3.041, 18.527], [3.227, 9.022, 24.692], [1.037, 2.352, 16.823], [1.11, 0.471, 17.581], [9.877, 0.087, 17.251], [1.501, 5.156, 22.822], [4.687, 1.43, 17.156], [8.005, 2.029, 16.803], [7.401, 4.55, 17.173], [0.254, 7.946, 16.789], [3.234, 5.376, 17.054], [5.832, 6.263, 16.05], [8.026, 0.214, 16.679], [9.364, 3.496, 18.926], [6.818, 9.754, 19.455], [6.812, 5.864, 21.056], [0.546, 3.408, 18.262], [2.888, 8.144, 20.89], [1.636, 10.42, 15.839], [3.245, 5.613, 21.078], [7.666, 8.603, 20.86], [4.357, 9.659, 14.879], [2.555, 7.32, 14.979], [5.063, 0.315, 19.081], [3.217, 0.651, 14.093], [9.766, 8.429, 14.356], [6.026, 0.382, 16.646], [1.593, 9.592, 18.637], [5.26, 8.476, 20.091], [1.328, 6.8, 19.141], [6.968, 3.047, 20.7], [3.536, 9.325, 19.322], [0.908, 1.612, 19.13], [6.633, 0.409, 21.25], [2.09, 2.124, 13.478], [9.036, 6.834, 18.966], [3.848, 8.154, 17.666], [4.966, 6.64, 21.125], [5.372, 2.834, 18.002], [5.03, 5.124, 22.705], [0.173, 5.025, 17.24], [3.735, 8.261, 13.674], [0.006, 6.679, 18.01], [4.501, 6.467, 17.375], [1.088, 8.637, 14.992]]}, "structure_after_r2SCAN": {"cell_angstrom": [10.5, 10.5, 32.0], "elements": "O Si Si Si O O O Si O O O O O O O Si O O Si Si O O Si O O Si O O Si O Si O Si O Si O O O Si O O O O O Si Si O O O Si O O O O Si O O Si O O O O O Si O Si O Si Si Si O O O O O Hf O Hf O O Hf Hf Hf Hf Hf O O O Hf O O O O Hf O Hf O O O O O O O O O O O O O Hf O Hf Hf O Hf Hf O O O O Hf Hf O O O Hf O O Hf O Hf Hf Hf O O O Hf O O O O Hf O O W O O W O O O O O W O Sn O W O O O O O O O Sn O O O O O O Sn O O O O O Sn O O O Sn W W Sn", "tags": "111010100110101011000100100011101000011111101111011010101000010100111010111121111111212121222221221212221222122122211111211122211122221122122121111111111111111111111111111111111111111111", "positions_angstrom": [[1.775, 10.521, 22.488], [7.206, 10.002, 10.293], [0.783, 5.429, 12.263], [6.634, 8.382, 7.548], [6.275, 2.272, 13.02], [3.826, 2.789, 8.863], [8.786, 10.404, 10.353], [9.465, 2.589, 8.316], [0.504, 2.255, 7.852], [4.483, 0.34, 12.477], [10.354, 6.162, 13.351], [0.215, 10.23, 7.809], [6.938, 9.073, 11.602], [9.564, 5.928, 6.128], [6.343, 0.829, 10.607], [0.152, 10.073, 6.174], [10.447, 1.404, 12.093], [3.76, 4.917, 10.598], [8.408, 1.641, 5.879], [4.251, 2.934, 7.323], [5.741, 6.997, 7.55], [4.348, 7.107, 12.162], [5.97, 5.375, 7.471], [7.142, 5.053, 6.407], [7.042, 4.23, 11.566], [5.689, 0.572, 6.141], [8.088, 7.968, 7.005], [10.138, 7.206, 8.439], [9.939, 0.992, 10.622], [0.311, 3.902, 12.394], [7.203, 5.185, 10.276], [8.391, 1.663, 7.514], [3.502, 3.315, 10.343], [6.766, 9.087, 8.99], [2.854, 0.858, 6.187], [1.548, 0.157, 5.515], [4.211, 0.313, 5.471], [0.902, 0.605, 9.978], [9.822, 6.619, 9.936], [7.084, 4.416, 14.35], [6.659, 6.645, 10.72], [7.82, 7.061, 13.058], [2.026, 2.86, 10.833], [4.683, 4.481, 7.024], [9.146, 7.016, 13.984], [3.85, 5.546, 12.107], [4.873, 4.677, 13.022], [9.37, 2.343, 9.895], [3.076, 2.492, 6.262], [7.299, 5.38, 15.649], [0.62, 6.107, 10.777], [6.43, 4.784, 8.907], [8.779, 5.38, 9.986], [9.149, 4.119, 7.919], [6.318, 3.908, 12.998], [2.651, 0.53, 7.797], [2.34, 5.513, 12.685], [9.586, 7.378, 6.905], [9.504, 0.503, 5.48], [8.792, 3.213, 5.48], [6.974, 1.133, 5.29], [4.595, 2.61, 11.238], [6.045, 9.573, 6.635], [5.472, 1.43, 11.849], [5.433, 1.809, 7.178], [8.686, 4.574, 6.425], [9.071, 7.757, 10.827], [7.621, 7.628, 11.564], [1.14, 2.533, 12.196], [1.196, 0.878, 8.431], [2.177, 9.505, 13.157], [10.424, 8.464, 6.008], [8.651, 2.737, 22.696], [10.463, 0.295, 20.77], [1.759, 2.711, 22.742], [8.904, 6.8, 21.001], [10.515, 1.316, 24.589], [3.522, 4.173, 22.269], [10.483, 2.756, 20.911], [8.766, 5.292, 22.498], [5.118, 1.452, 21.105], [10.498, 4.167, 22.307], [10.481, 9.417, 22.29], [7.049, 9.4, 22.337], [7.015, 5.096, 25.977], [8.597, 6.347, 15.369], [5.267, 9.048, 26.342], [3.49, 2.732, 20.835], [5.267, 7.68, 24.872], [8.748, 10.555, 22.588], [3.511, 3.845, 24.392], [7.015, 6.563, 24.583], [10.519, 3.845, 24.395], [10.515, 5.094, 25.98], [3.513, 1.316, 24.586], [8.821, 1.47, 21.058], [5.262, 3.798, 26.342], [1.768, 9.044, 26.343], [8.714, 7.968, 22.758], [10.514, 6.564, 24.587], [3.441, 0.244, 20.556], [1.767, 3.797, 26.354], [1.764, 0.987, 26.404], [8.765, 0.99, 26.403], [1.973, 4.207, 19.002], [8.762, 6.242, 26.401], [7.022, 3.843, 24.394], [5.266, 0.988, 26.396], [5.377, 2.697, 22.656], [5.266, 2.429, 24.871], [7.023, 9.092, 24.388], [1.666, 1.53, 21.065], [1.764, 7.679, 24.869], [1.764, 6.241, 26.401], [8.766, 7.681, 24.869], [1.704, 6.7, 21.052], [8.173, 1.098, 18.902], [10.513, 5.53, 20.74], [4.175, 1.949, 15.373], [1.842, 7.934, 22.757], [10.515, 10.341, 25.975], [3.423, 9.339, 22.288], [7.833, 9.313, 17.356], [5.322, 7.973, 22.501], [3.517, 6.565, 24.587], [7.018, 10.344, 25.973], [10.517, 9.093, 24.388], [3.385, 0.585, 17.48], [7.057, 4.223, 22.213], [5.102, 10.518, 22.517], [1.764, 2.432, 24.878], [8.767, 2.433, 24.876], [3.514, 10.34, 25.973], [8.77, 3.799, 26.353], [10.598, 8.046, 20.884], [5.201, 5.934, 18.701], [3.514, 5.093, 25.978], [7.019, 1.315, 24.584], [8.582, 10.598, 14.774], [5.267, 6.241, 26.404], [8.769, 9.047, 26.345], [7.674, 3.126, 18.321], [3.514, 9.092, 24.386], [1.467, 2.413, 16.6], [1.358, 0.526, 17.402], [10.102, 0.284, 17.102], [1.762, 5.23, 22.521], [4.952, 1.4, 16.889], [8.205, 2.192, 16.546], [7.524, 4.679, 17.072], [0.305, 8.113, 16.573], [3.342, 5.306, 16.761], [5.925, 6.314, 15.847], [8.3, 0.39, 16.413], [9.662, 3.471, 18.568], [7.099, 9.78, 19.144], [7.068, 5.91, 20.74], [0.849, 3.543, 17.914], [3.15, 8.218, 20.57], [1.7, 10.506, 15.561], [3.512, 5.698, 20.812], [7.92, 8.65, 20.564], [4.376, 9.677, 14.824], [2.559, 7.376, 14.818], [5.379, 0.34, 18.732], [3.208, 0.664, 14.02], [9.792, 8.481, 14.128], [6.3, 0.47, 16.23], [1.749, 9.622, 18.434], [5.522, 8.49, 19.694], [1.497, 6.882, 18.83], [7.175, 3.077, 20.425], [3.784, 9.399, 18.996], [1.258, 1.705, 18.878], [6.914, 0.444, 20.941], [2.122, 2.16, 13.401], [9.203, 6.86, 18.724], [3.913, 8.104, 17.421], [5.237, 6.711, 20.81], [5.606, 2.814, 17.737], [5.302, 5.207, 22.422], [0.405, 5.131, 16.929], [3.808, 8.306, 13.572], [0.152, 6.775, 17.732], [4.568, 6.428, 17.143], [1.113, 8.714, 14.748]]}, "run_times": ["melt and quench of 2 cells with the learned potential PET-MAD, 64 runs (186 atoms): 2,515 to 9,291 s each on 4 vCPUs (AMD EPYC, Intel Xeon).", "r²SCAN relaxation, 127 runs (186 atoms): 167 to 864 s each on 16 vCPUs (AMD EPYC, Intel Xeon).", "HSE06 single point, 4 runs (186 atoms): 613 to 890 s each on 16 vCPUs (AMD EPYC)."]}